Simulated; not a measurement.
{"formula": "CsRbHfCl6", "space_group": "P-31c", "property": "orbital make-up of the electronic states", "method": {"name": "r²SCAN+rVV10, with Löwdin's projections of the states", "program": "our DFT code", "known_error": "In our tests on 61 crystals, our DFT code and VASP agreed within 0.05 eV on a centre and 1 point on a share nine times in ten, but another choice of orbitals often changes a share by 10 to 60% of itself, and typically moves a centre by 0.1 eV, or by 0.3 for an early metal's d and 0.7 for a metal's p."}, "notes": ["Our DFT code projects the states on free atoms' orbitals, made orthogonal by Löwdin's method, and our own script averages over energy, so counts and shares are approximate.", "A shell's centre is the mean energy of the middle 80% of its filled states, over all its element's atoms, and its marks are the means around their 10% and 90% points. Its count includes its share of the bonds, so a formally empty shell has one too.", "Energies are from the valence-band top, and states are counted down to −17 eV. A shell may have gaps between its marks, so its centre is a mean and needn't be a level. Weight in a distant band can pull a mark far out, and the centre too.", "The shares of the highest filled and the lowest empty state are means over any states that are degenerate with them. Those within 0.3 eV can differ, since a flatter band nearby can outweigh that state.", "The rest of the states lies in shells that aren't named, such as most elements' outer s, or in no orbital, as between the atoms. Most metals' empty p shells aren't projected on, so their neighbours' counts and shares take in part of that weight.", "The empty d shell of Cs isn't projected on, so the other atoms' shares take in part of that weight.", "These states are calculated without spin–orbit coupling, which would split Cs 5p, Hf 5d and Rb 4p.", "The remaining notes are on the crystal's structure and ground state.", "The gap of a halide in r²SCAN+rVV10 is typically 25 to 35% too narrow, by our tests."], "values": {"filled_shells": {"Cs 5p": {"electrons_per_atom": 6.0, "centre_eV": -5.95, "lower_mark_eV": -6.0, "upper_mark_eV": -5.6}, "Rb 4p": {"electrons_per_atom": 6.0, "centre_eV": -8.49, "lower_mark_eV": -8.5, "upper_mark_eV": -8.5}, "Hf 5d": {"electrons_per_atom": 2.4, "centre_eV": null, "lower_mark_eV": null, "upper_mark_eV": -1.8}, "Cl 3p": {"electrons_per_atom": 5.5, "centre_eV": -1.18, "lower_mark_eV": -2.5, "upper_mark_eV": -0.2}}, "shares_within_0.3_eV_of_the_valence_band_top_percent": {"Cl 3p": 99, "the rest": 1}, "shares_within_0.3_eV_of_the_conduction_band_bottom_percent": {"Hf 5d": 74, "Cl 3p": 17, "the rest": 9}, "shares_of_the_highest_filled_state_percent": {"Cl 3p": 99, "the rest": 1}, "shares_of_the_lowest_empty_state_percent": {"Hf 5d": 71, "Cl 3p": 15, "the rest": 14}}, "structure": {"cell": {"a": 7.945, "c": 11.62}, "sites": [["Cs", "2b", 0, 0, 0], ["Rb", "2c", "1/3", "2/3", 0.25], ["Hf", "2d", "2/3", "1/3", 0.25], ["Cl", "12i", 0.077, 0.4174, 0.6285]], "relaxed_in": "r²SCAN+rVV10", "starting_structure": "a calculated one from the Alexandria database"}, "ground_state": {"method": "r²SCAN+rVV10", "program": "our DFT code", "energy_above_hull_meV_per_atom": 93, "magnetic_order": "none"}, "notes_on_the_results": {"notes": ["Part of Hf 5d lies far down, among the s bands, which pull its lower mark down to −13.4 eV, and can pull its centre too, which comes out at −3.32 eV, so neither is given as a value.", "The highest energy at which Cs 5p holds most of the states is −5.92 eV, and the next band begins 2.70 eV above that. The highest energy at which Rb 4p holds most of the states is −8.47 eV, and the next band begins 2.45 eV above that."]}, "run_times": {"this_property": ["Our DFT code, r²SCAN+rVV10 single point with density of states (18 atoms, 48 k-points, 320-point k-mesh for the density of states): 46 s on 16 vCPUs (Intel Xeon)."]}}